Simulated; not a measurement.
{"material": "amorphous Si₀.₇Mg₀.₃O₁.₇ on 4H-SiC", "family": "amorphous insulators on GaN and silicon carbide", "design": {"channel": "4H-SiC", "host": "Si", "guest": "Mg", "share": 0.3, "nitrogen": 0}, "what": "one cell of amorphous Si₀.₇Mg₀.₃O₁.₇", "formula": "Mg13O75Si31", "method": "Quenched from the melt with the learned potential PET-MAD, which also gave the vibrations, and relaxed with its cell in r²SCAN (our DFT code). The gap with vibrations is from one snapshot, so its difference from the gap at rest is noisy. A gap is at Γ. It passes over one filled level for every 20 anions, and up to as many empty ones that are spread over fewer than ten atoms. The optical permittivity is from r²SCAN in VASP.", "check_against_measurements": {"summary": "Barriers for holes were compared with 18 photoemission values from three groups, mostly of simple oxides on GaN. A change of insulator within one group's values was 0.63 eV off, against 1.03 eV for predicting no change, but among the metal oxides alone it was hardly better than predicting no change. Barriers for electrons failed the same check (1.6 eV off, no better than no change), and oxynitrides, the interface's own dipole and the other properties are unchecked.", "properties": {"barrier for holes": {"bar": "missed, with an error in a change of 0.63 eV, where 0.5 was allowed and predicting no change gives 1.03", "least_change_taken_as_resolved": "0.65 eV"}}, "failed": {"barrier for electrons": "an error in a change of 1.63 eV, against a bar of 0.50 and 1.60 for predicting no change"}}, "known_limit": "Against 12 measured cases on GaN and SiC, ten of this method's conduction edges were within about 0.8 eV, as often high as low. MgO's was about 3 eV too low, and that of an oxide of Al and Ti 1.5 eV too high. So a change in the barrier for electrons between insulators was no better than predicting none.", "caveats": ["By our own rule, a cell is partly crystallised if its cations' strongest Bragg peak is over half a perfect crystal's. Glassy ones have 0.15 to 0.4 of it, and some lie between.", "The hybrid's gaps of these glasses can miss those of real films by about 2 eV either way. Silica's is 9.9 eV against a measured 8.9 (Afanas'ev and Stesmans, 2000), and MgO's barriers on GaN are 2.3 eV for holes and 0.1 for electrons, against a measured 1.2 and 2.8 (Supardan and colleagues, 2019)."], "quench_ps": 13.8, "partly_crystallised": false, "density_g_cm3": 2.394, "optical_permittivity_zz": 2.28, "gap_ev": {"r2scan": 5.038, "hse06": 6.151, "dielectric_dependent_pbe0": 8.824, "dielectric_dependent_pbe0_with_vibrations": 8.303}, "cations": {"Mg": {"anions_around": 4.538, "median_bond_angstrom": 2.01}, "Si": {"anions_around": 4.0, "median_bond_angstrom": 1.62}}, "largest_force_left_ev_angstrom": 0.019, "structure_from_learned_potential": {"lattice_angstrom": [[11.821, 0.0, 0.0], [0.0, 11.821, 0.0], [0.0, 0.0, 11.821]], "sites_fractional": [["O", 0.7639, 0.0861, 0.2379], ["O", 0.2665, 0.1618, 0.6449], ["O", 0.6388, 0.4257, 0.2918], ["O", 0.1034, 0.7417, 0.1025], ["O", 0.6821, 0.5628, 0.0954], ["O", 0.586, 0.0516, 0.3668], ["O", 0.7929, 0.0319, 0.4485], ["Si", 0.85, 0.5929, 0.4498], ["O", 0.4796, 0.5689, 0.2322], ["O", 0.0544, 0.362, 0.4242], ["O", 0.7815, 0.4602, 0.9418], ["O", 0.6437, 0.6657, 0.313], ["O", 0.414, 0.262, 0.7844], ["O", 0.445, 0.5452, 0.6629], ["Si", 0.4981, 0.5553, 0.7907], ["O", 0.4366, 0.4649, 0.8747], ["Si", 0.047, 0.5636, 0.7877], ["Si", 0.373, 0.9859, 0.9162], ["O", 0.1488, 0.5677, 0.4535], ["Si", 0.9243, 0.503, 0.2154], ["O", 0.2232, 0.9893, 0.2255], ["Si", 0.2599, 0.1003, 0.524], ["Si", 0.4692, 0.0167, 0.4279], ["Mg", 0.5757, 0.6809, 0.1466], ["Si", 0.7739, 0.0156, 0.7397], ["O", 0.7842, 0.3629, 0.7418], ["Si", 0.2421, 0.7152, 0.1093], ["O", 0.1993, 0.2773, 0.829], ["O", 0.6941, 0.0115, 0.0374], ["Mg", 0.0218, 0.2007, 0.1036], ["Mg", 0.7006, 0.391, 0.1347], ["Si", 0.7929, 0.5831, 0.0157], ["O", 0.206, 0.8282, 0.3733], ["O", 0.2968, 0.9559, 0.0228], ["Si", 0.0709, 0.3092, 0.8732], ["O", 0.0613, 0.4861, 0.2375], ["Mg", 0.7299, 0.3764, 0.5894], ["O", 0.89, 0.5859, 0.3188], ["O", 0.4789, 0.6736, 0.8534], ["O", 0.8519, 0.3871, 0.2203], ["Si", 0.8493, 0.138, 0.5137], ["O", 0.7182, 0.1142, 0.8176], ["Mg", 0.8481, 0.2194, 0.7794], ["O", 0.9912, 0.2021, 0.8454], ["O", 0.4163, 0.3008, 0.2332], ["Mg", 0.983, 0.0088, 0.9362], ["O", 0.5361, 0.7929, 0.685], ["O", 0.6099, 0.3265, 0.873], ["O", 0.8449, 0.1053, 0.6496], ["Si", 0.5945, 0.9219, 0.0072], ["Si", 0.1279, 0.461, 0.3608], ["O", 0.0387, 0.4265, 0.8039], ["Mg", 0.3399, 0.2965, 0.3869], ["Mg", 0.8906, 0.7742, 0.8399], ["O", 0.9518, 0.5887, 0.5384], ["O", 0.0886, 0.7721, 0.5477], ["O", 0.5283, 0.5388, 0.4564], ["O", 0.8632, 0.9425, 0.8108], ["Si", 0.6943, 0.7682, 0.3901], ["O", 0.2957, 0.1581, 0.1075], ["O", 0.9415, 0.6394, 0.7604], ["Si", 0.3635, 0.2748, 0.1105], ["Si", 0.2928, 0.1965, 0.7741], ["O", 0.4043, 0.9279, 0.3476], ["O", 0.0466, 0.2055, 0.2626], ["O", 0.461, 0.266, 0.0046], ["O", 0.4994, 0.0242, 0.9659], ["Si", 0.2128, 0.8279, 0.5105], ["Mg", 0.2973, 0.5778, 0.5708], ["O", 0.7832, 0.2544, 0.4887], ["O", 0.1042, 0.0662, 0.0417], ["O", 0.6922, 0.9432, 0.6569], ["O", 0.9798, 0.1546, 0.4775], ["O", 0.3963, 0.8802, 0.8342], ["Si", 0.7683, 0.1111, 0.103], ["O", 0.0664, 0.3367, 0.0078], ["Mg", 0.3506, 0.4749, 0.2051], ["O", 0.31, 0.082, 0.8454], ["Si", 0.7148, 0.0103, 0.3388], ["O", 0.7224, 0.8759, 0.3095], ["O", 0.2481, 0.4184, 0.3226], ["Si", 0.4836, 0.4525, 0.5564], ["O", 0.6119, 0.8579, 0.8847], ["O", 0.2265, 0.968, 0.5383], ["O", 0.0365, 0.8364, 0.9066], ["Si", 0.7065, 0.4231, 0.8343], ["O", 0.6324, 0.5266, 0.7832], ["Si", 0.2232, 0.0431, 0.0991], ["O", 0.3595, 0.4128, 0.518], ["O", 0.7989, 0.6975, 0.95], ["Si", 0.1149, 0.7417, 0.9619], ["O", 0.7722, 0.4864, 0.4769], ["Si", 0.0756, 0.6358, 0.5556], ["O", 0.2922, 0.3828, 0.074], ["O", 0.5598, 0.834, 0.0995], ["O", 0.1901, 0.1855, 0.4392], ["O", 0.5724, 0.3643, 0.5975], ["O", 0.2551, 0.7439, 0.9721], ["O", 0.7001, 0.2277, 0.0756], ["O", 0.3039, 0.7423, 0.5588], ["Si", 0.5731, 0.5398, 0.3269], ["Mg", 0.1516, 0.47, 0.067], ["Si", 0.4705, 0.3342, 0.8849], ["Mg", 0.773, 0.3629, 0.3639], ["O", 0.3222, 0.79, 0.1909], ["Mg", 0.6157, 0.1601, 0.9438], ["O", 0.8917, 0.1068, 0.0506], ["O", 0.2537, 0.5851, 0.1357], ["Si", 0.5851, 0.883, 0.5971], ["O", 0.798, 0.7188, 0.4621], ["O", 0.1005, 0.6092, 0.91], ["O", 0.9088, 0.5595, 0.0922], ["Si", 0.0626, 0.2249, 0.3922], ["Si", 0.5062, 0.8018, 0.8167], ["O", 0.6069, 0.8145, 0.4824], ["O", 0.382, 0.1229, 0.4534], ["Si", 0.2898, 0.8851, 0.2833], ["O", 0.1353, 0.5824, 0.6714], ["O", 0.4932, 0.9765, 0.5574]]}, "structure_after_r2scan": {"lattice_angstrom": [[12.291, -0.137, -0.081], [-0.137, 11.453, -0.083], [-0.081, -0.083, 11.762]], "sites_fractional": [["O", 0.7588, 0.0988, 0.2385], ["O", 0.2721, 0.1666, 0.6473], ["O", 0.641, 0.4202, 0.2893], ["O", 0.1072, 0.7491, 0.0998], ["O", 0.6884, 0.5658, 0.0965], ["O", 0.582, 0.0642, 0.3605], ["O", 0.7815, 0.0343, 0.4481], ["Si", 0.8501, 0.6039, 0.4482], ["O", 0.4841, 0.5625, 0.2255], ["O", 0.056, 0.3556, 0.428], ["O", 0.7782, 0.4608, 0.9411], ["O", 0.6441, 0.6624, 0.3119], ["O", 0.4078, 0.271, 0.792], ["O", 0.449, 0.5406, 0.664], ["Si", 0.5032, 0.5568, 0.7912], ["O", 0.4481, 0.4721, 0.885], ["Si", 0.0363, 0.5524, 0.7889], ["Si", 0.3741, 0.9885, 0.9213], ["O", 0.145, 0.5639, 0.458], ["Si", 0.9239, 0.5052, 0.2162], ["O", 0.2257, 0.9896, 0.2278], ["Si", 0.2647, 0.1005, 0.5265], ["Si", 0.4709, 0.0274, 0.4254], ["Mg", 0.5788, 0.6781, 0.1434], ["Si", 0.7797, 0.0147, 0.738], ["O", 0.7759, 0.3615, 0.7409], ["Si", 0.2388, 0.7168, 0.1062], ["O", 0.195, 0.2749, 0.8287], ["O", 0.6911, 0.0136, 0.0375], ["Mg", 0.0227, 0.1899, 0.1072], ["Mg", 0.705, 0.3926, 0.1335], ["Si", 0.7943, 0.5873, 0.0171], ["O", 0.2183, 0.8211, 0.3755], ["O", 0.297, 0.9527, 0.0233], ["Si", 0.0717, 0.2971, 0.8754], ["O", 0.0553, 0.4847, 0.2403], ["Mg", 0.7242, 0.3805, 0.5874], ["O", 0.8911, 0.593, 0.3181], ["O", 0.4836, 0.6794, 0.8513], ["O", 0.8512, 0.3863, 0.2219], ["Si", 0.8501, 0.1383, 0.5128], ["O", 0.7302, 0.1162, 0.8181], ["Mg", 0.8569, 0.2264, 0.7803], ["O", 0.993, 0.1844, 0.8491], ["O", 0.4098, 0.3053, 0.2392], ["Mg", 0.9848, 0.0093, 0.929], ["O", 0.5295, 0.8011, 0.6786], ["O", 0.6061, 0.3242, 0.8732], ["O", 0.8494, 0.1059, 0.6488], ["Si", 0.5902, 0.9252, 0.0064], ["Si", 0.1235, 0.4572, 0.3609], ["O", 0.0278, 0.4098, 0.8028], ["Mg", 0.3324, 0.2962, 0.3854], ["Mg", 0.8926, 0.7695, 0.8378], ["O", 0.9514, 0.6022, 0.5345], ["O", 0.0998, 0.7738, 0.5518], ["O", 0.526, 0.5339, 0.4507], ["O", 0.8653, 0.9384, 0.8065], ["Si", 0.6919, 0.7723, 0.3871], ["O", 0.2957, 0.1585, 0.1042], ["O", 0.9315, 0.6236, 0.7636], ["Si", 0.3646, 0.2777, 0.1126], ["Si", 0.2923, 0.1999, 0.7791], ["O", 0.4061, 0.9325, 0.3464], ["O", 0.0536, 0.1961, 0.2642], ["O", 0.4645, 0.2722, 0.0151], ["O", 0.4975, 0.0298, 0.9712], ["Si", 0.222, 0.8216, 0.5138], ["Mg", 0.2954, 0.5653, 0.5739], ["O", 0.7918, 0.2602, 0.4908], ["O", 0.1066, 0.0591, 0.0423], ["O", 0.6942, 0.9434, 0.6558], ["O", 0.9757, 0.145, 0.4738], ["O", 0.3973, 0.8836, 0.8337], ["Si", 0.7718, 0.1131, 0.1015], ["O", 0.0696, 0.3276, 0.0103], ["Mg", 0.346, 0.4816, 0.2107], ["O", 0.3105, 0.0848, 0.8514], ["Si", 0.7057, 0.0196, 0.3356], ["O", 0.709, 0.8814, 0.302], ["O", 0.2394, 0.4172, 0.3214], ["Si", 0.4836, 0.4491, 0.5536], ["O", 0.6081, 0.8697, 0.879], ["O", 0.2394, 0.9639, 0.544], ["O", 0.0384, 0.8329, 0.8994], ["Si", 0.7022, 0.4226, 0.8339], ["O", 0.6322, 0.5289, 0.7826], ["Si", 0.2231, 0.04, 0.0988], ["O", 0.3607, 0.4096, 0.5172], ["O", 0.8009, 0.7051, 0.9525], ["Si", 0.113, 0.7387, 0.9587], ["O", 0.7715, 0.4957, 0.4767], ["Si", 0.0752, 0.6347, 0.558], ["O", 0.2951, 0.3855, 0.0729], ["O", 0.5546, 0.8319, 0.0942], ["O", 0.1862, 0.1773, 0.4448], ["O", 0.5712, 0.3597, 0.5903], ["O", 0.2486, 0.7354, 0.9668], ["O", 0.7121, 0.2326, 0.0661], ["O", 0.3051, 0.7322, 0.5643], ["Si", 0.5733, 0.534, 0.3228], ["Mg", 0.1535, 0.4612, 0.0742], ["Si", 0.4733, 0.3366, 0.8941], ["Mg", 0.7729, 0.3649, 0.3631], ["O", 0.3227, 0.7922, 0.1864], ["Mg", 0.6275, 0.1589, 0.9375], ["O", 0.8919, 0.0986, 0.0559], ["O", 0.244, 0.5858, 0.1443], ["Si", 0.5871, 0.889, 0.5932], ["O", 0.7981, 0.7324, 0.4562], ["O", 0.091, 0.6008, 0.9111], ["O", 0.9067, 0.5622, 0.0929], ["Si", 0.0633, 0.2147, 0.3956], ["Si", 0.5047, 0.8104, 0.811], ["O", 0.6069, 0.8141, 0.48], ["O", 0.38, 0.1294, 0.4537], ["Si", 0.2936, 0.8855, 0.2841], ["O", 0.1217, 0.5755, 0.6762], ["O", 0.5038, 0.9888, 0.5532]]}, "run_times": ["r²SCAN and HSE06 on the channel's crystal in our DFT code (8 atoms): 8 s on 16 vCPUs (Intel Xeon).", "melt, quench and vibrations of the glass with PET-MAD, 6 runs (119 atoms): 2,478 to 2,575 s each on 4 vCPUs (AMD EPYC).", "r²SCAN relaxation of the glass in our DFT code, 6 runs (119 atoms): 84 to 289 s each on 16 vCPUs (AMD EPYC).", "levels of the glass in our DFT code, once with HSE06 and twice with dielectric-dependent PBE0, 6 runs (119 atoms): 257 to 471 s each on 16 vCPUs (AMD EPYC, Intel Xeon).", "melt and quench of the insulator on the channel with PET-MAD, 10 runs (288 atoms): 910 to 1,775 s each on 16 vCPUs (AMD EPYC, Intel Xeon).", "r²SCAN relaxation of the stack in our DFT code, 10 runs (384 atoms): 166 to 439 s each on 16 vCPUs (AMD EPYC, Intel Xeon)."]}